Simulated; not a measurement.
{"formula": "Hg2CdS3", "space_group": "Cc", "property": "surface energy and band edges", "of": {"face": "(3 3 -1)", "terminations": ["Hg2CdS3, with Hg2CdS3 at 2.08 Å beneath it as cut", "Hg2CdS3, with Hg2CdS3 at 2.08 Å beneath it as cut"]}, "method": {"name": "r²SCAN+rVV10 on a slab, with HSE06 for the band edges that are marked so", "program": "dft", "known_error": "In our tests on ten faces, ionisation energies were on average 0.4 eV off in HSE06 and 0.8 in r²SCAN, and up to 1.1 and 1.7 too low (MgO), and seven faces' affinities 0.3 and 0.4 eV off on average, and up to 0.9 and 1.2; the surface energy is untested."}, "notes": ["The cut breaks 5.5 Hg–S (2.55 Å) and 2.7 Cd–S (2.53 Å) bonds per nm², for the two new faces together.", "The slab's two sides end in the same planes, but their atoms may lie differently, so its energy and stress are their means, and any pair of numbers has one for each.", "The slab is bare and stoichiometric. A learned potential (PET-OMat) chose its cut and starting positions, from which r²SCAN+rVV10 relaxed it, with its middle held. A reconstruction may have been missed.", "The values leave out spin–orbit coupling."], "caution": "The crystal's structure or ground state is in some doubt; see the notes after the results.", "structure": {"cell": {"a": 7.2, "b": 12.468, "c": 7.207, "beta": 109.52}, "sites": [["Hg", "4a", 0.0004, 0.0831, -0.0008], ["Hg", "4a", 0, 0.2507, 0.5], ["Cd", "4a", 0.4993, 0.0834, 0.4988], ["S", "4a", 0.3727, 0.4163, 0.1234], ["S", "4a", 0.3766, 0.0818, 0.1264], ["S", "4a", 0.3762, 0.249, 0.624]], "relaxed_in": "r²SCAN+rVV10", "starting_structure": "a calculated one from the Alexandria database", "slab": {"atoms": 96, "thickness_A": 16.6, "surface_cell": {"a": 7.2, "b": 20.38, "gamma": 90.0}}}, "values": {"mean_surface_energy_J_per_m2": 0.43, "ionisation_energy_eV": [5.96, 5.97], "electron_affinity_eV": [5.64, 5.64], "ionisation_energy_hse06_eV": [6.3, 6.31], "electron_affinity_hse06_eV": [5.35, 5.35], "mean_tensile_surface_stress_averaged_over_directions_N_per_m": 0.2, "outer_atoms_move_out_from_slab_middle_A": [{"S": 0.18, "Hg": -0.52, "Cd": -0.53}, {"S": 0.18, "Hg": -0.53, "Cd": -0.52}]}, "ground_state": {"method": "r²SCAN+rVV10", "program": "dft", "energy_above_hull_meV_per_atom": 32, "magnetic_order": "none"}, "notes_on_the_results": {"notes": ["The remaining notes are on the crystal's structure and ground state.", "In r²SCAN+rVV10, a gap as narrow as this crystal's is often half the real one, or less."]}, "run_times": {"this_property": ["The learned potential PET-OMat, first guess at the structure, which DFT may not use (12 atoms): 15 s on 4 vCPUs (AMD EPYC).", "The learned potential PET-OMat, screening and relaxations of candidate slabs, 4 runs (at most 128 atoms): from 53 s (1 face) to 6.0 min (15 faces) on 16 vCPUs, summing to 8.8 min.", "r²SCAN+rVV10 single point, 20 runs: from 16 s (12 atoms, 153 k-points) to 4.1 min (36 atoms, 64 k-points, cell with vacuum) on 16 vCPUs (AMD EPYC), summing to 29 min.", "r²SCAN+rVV10 single point, 2 runs (12 atoms, 96 k-points): 46 to 66 s each on 4 vCPUs.", "r²SCAN+rVV10 relaxation in a fixed cell, 7 runs (cell with vacuum): from 33 s (24 atoms, 16 k-points, 4 steps) to 4.5 min (96 atoms, 8 k-points, 7 steps) on 16 vCPUs (AMD EPYC), summing to 13 min.", "r²SCAN+rVV10 single point with band energies, 3 runs (cell with vacuum): from 88 s (36 atoms, 16 k-points, bands at 20 k-points) to 7.2 min (96 atoms, 9 k-points, bands at 14 k-points) on 16 vCPUs (AMD EPYC), summing to 14 min.", "r²SCAN+rVV10 single point with band energies, 2 runs (12 atoms, bands at 1 k-point): 24 s (4×4×4 k-mesh) and 26 s (63 k-points) on 4 vCPUs (AMD EPYC).", "HSE06 single point (12 atoms, 63 k-points): 34 s on 16 vCPUs (AMD EPYC).", "HSE06 single point, 2 runs (cell with vacuum): 11 min (24 atoms, 9 k-points) and 58 min (60 atoms, 3 k-points) on 16 vCPUs (AMD EPYC).", "HSE06 single point (60 atoms, 4 k-points, cell with vacuum): 77 min on 32 vCPUs (AMD EPYC).", "Together these used 77 vCPU-hours.", "These runs were for 6 cuts of its faces together."]}}